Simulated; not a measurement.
{"formula": "Zr3WFe8", "space_group": "R3m", "property": "magnetic ground state among collinear orders", "method": {"name": "r²SCAN", "program": "dft", "known_error": "On metals of V to Ni other than oxides and halides in our tests, it told rightly whether a magnet has a net moment or is an antiferromagnet in 82 of 96, made strong magnets' net moments 14% too large on average, and gave moments to 13 of 22 that have no magnetic order. Its competing phases and elements may have used any of our builds. Put on one zero, their energies agreed within 0.13 meV per atom in nine of ten, but about one magnetic run in fifty ended in another state."}, "notes": ["The moments are spins alone, and a site's is that within a sphere whose radius is about 0.4 of its atom's shortest bond.", "A label such as Zr1 counts that element's sites, in the structure's order.", "The values with spin–orbit coupling rest on a further run, with no atom moved and the spins started along c. All the others leave it out.", "The polarisation is averaged over about 0.1 eV.", "Moments that are too large can reverse the polarisation's sign, as they do in iron.", "r²SCAN puts the magnetic metals Cr, Fe and Co too low in energy beside many of their compounds, so one that has been made can seem unstable, most of all where that element is among its competing phases.", "In our tests r²SCAN made most magnetic metals' net moments too large, a few by over half. A weak moment can be several times too large, and even a large one may not be real."], "caution": "Some of these results are doubtful; see the notes after them.", "values": {"magnetic_order": "ferrimagnetic", "kind_of_order_is_decided_in_this_method": true, "net_moment_μB_per_formula_unit": 16.51, "magnetisation_T": 1.12, "site_moments_μB": {"Zr1": -0.37, "Zr2": -0.73, "Zr3": -0.54, "W": 0.24, "Fe1": 2.56, "Fe2": 2.45, "Fe3": 2.52, "Fe4": 2.53}, "spin_polarisation_at_fermi_level_percent": 10, "with_spin_orbit": {"sizes_of_spin_moments_μB": {"Zr": {"from": 0.38, "to": 0.73}, "W": 0.21, "Fe": {"from": 2.46, "to": 2.56}}, "net_spin_moment_μB_per_formula_unit": 16.46}, "without_it_on_the_same_k_points": {"sizes_of_spin_moments_μB": {"Zr": {"from": 0.37, "to": 0.74}, "W": 0.24, "Fe": {"from": 2.46, "to": 2.57}}, "net_spin_moment_μB_per_formula_unit": 16.51}, "list_of_orders": [{"order": "parallel spins on Fe1, Fe2, Fe3 and Fe4 with Zr2 and Zr3 opposed", "energy_meV_per_magnetic_atom": 0}, {"order": "spins opposed in all of the Fe1–Fe3 pairs at 2.45 Å, none of the Fe1–Fe4 pairs at 2.47 Å, none of the Fe2–Fe3 pairs at 2.50 Å and none of the Fe2–Fe4 pairs at 2.51 Å", "energy_meV_per_magnetic_atom": 15.2}, {"order": "spins opposed in none of the Fe1–Fe3 pairs at 2.45 Å, all of the Fe1–Fe4 pairs at 2.47 Å, none of the Fe2–Fe3 pairs at 2.50 Å and none of the Fe2–Fe4 pairs at 2.51 Å", "energy_meV_per_magnetic_atom": 33}]}, "structure": {"cell": {"a": 4.957, "c": 24.326}, "sites": [["Zr", "3a", 0, 0, 0], ["Zr", "3a", 0, 0, 0.1275], ["Zr", "3a", 0, 0, 0.5065], ["W", "3a", 0, 0, 0.6288], ["Fe", "3a", 0, 0, 0.3147], ["Fe", "3a", 0, 0, 0.8156], ["Fe", "9b", 0.1671, 0.8329, 0.8997], ["Fe", "9b", 0.1675, 0.8325, 0.3975]], "relaxed_in": "r²SCAN", "starting_structure": "a calculated one from the Alexandria database"}, "ground_state": {"method": "r²SCAN", "program": "dft", "energy_above_hull_meV_per_atom": 84}, "notes_on_the_results": {"notes": ["By their coarse meshes of k-points, the list's energies can be several meV off.", "This is the lowest state found from 20 collinear starts. The list's distances and energies, per Fe, are from rougher runs with fewer k-points, on the structure relaxed from parallel spins. With the two compared states relaxed and with the full k-points, the best other state whose large spins aren't parallel lies 12.0 meV per Fe higher. The best other state turns over less often than the simplest orders do, as with two layers up and two down, or unevenly, as with one spin in four. Against parallel spins, the lowest of the simplest lies at +67 meV per Fe with the full k-points. The list leaves out further states, from +61 up."]}}